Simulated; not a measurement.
{"formula": "Cs3CdGe2Br9", "space_group": "P-3m1", "property": "refractive index and optical absorption", "method": {"name": "r²SCAN+rVV10 by independent particles, moved to HSE06's gap, without excitons, local fields, phonons or spin–orbit coupling", "program": "dft", "known_error": "In our tests on 54 crystals with direct gaps over 1.2 eV, it missed the refractive index measured below the gap by 3% on average, while Abbe numbers were about a quarter too high, and absorption near the edge was often only half the measured."}, "notes": ["The onsets share the error of HSE06's gap. In our tests on 31 oxides and halides of Zn, Cd, Ga, In, Ge, Sn or Sb, HSE06's gap was nearly always narrower than the measured one, by 0.55 eV on average.", "The remaining notes are on the crystal's structure and ground state.", "The gap of a halide in r²SCAN+rVV10 is typically 25 to 35% too narrow, by our tests."], "structure": {"cell": {"a": 7.78, "c": 9.528}, "sites": [["Cs", "1a", 0, 0, 0], ["Cs", "2d", "1/3", "2/3", 0.3359], ["Cd", "1b", 0, 0, 0.5], ["Ge", "2d", "1/3", "2/3", 0.8352], ["Br", "3e", 0.5, 0, 0], ["Br", "6i", 0.1665, 0.8335, 0.6669]], "relaxed_in": "r²SCAN+rVV10", "starting_structure": "a calculated one from the Alexandria database"}, "values": {"refractive_index_at_long_wavelengths": 2.26, "electronic_permittivity": 5.11, "refractive_index_at_589_nm": 2.7, "refractive_index_at_589_nm_by_polarisation": {"across c": 2.59, "along c": 2.9}, "birefringence_at_long_wavelengths": 0.009, "birefringence_at_589_nm": 0.307, "abbe_number": null, "onset_of_direct_absorption_at_1_per_μm_eV": 2.12, "onset_above_band_gap_eV": 0.22, "onset_of_direct_absorption_at_10_per_μm_eV": 2.46, "direct_absorption_at_589_nm_per_μm": 0, "efficiency_of_an_ideal_solar_cell_0.5_μm_thick_by_direct_absorption_percent": 17.4}, "ground_state": {"method": "r²SCAN+rVV10", "program": "dft", "energy_above_hull_meV_per_atom": 16, "magnetic_order": "none"}, "notes_on_the_results": {"notes": ["Every transition is moved up by 0.40 eV, which makes the least direct gap 2.11 eV, as in HSE06. The band gap in HSE06 is 1.90 eV, and without phonons nothing is absorbed between the two.", "The transition across r²SCAN+rVV10's least direct gap, at Γ, is allowed: its Kane energy 2|p|²/m is 3.18 eV, as a mean over polarisations (0.00 across c and 9.5 along c).", "Some polarisation reaches 1 per μm at 2.11 eV, and at 2.40 eV all of them do, a spread of 0.29 eV. By axis, it is first reached at 2.40 eV across c and 2.11 eV along c.", "Up to 9 eV, the mean ε₂, smoothed by 0.1 eV, has peaks of 4.9 at 2.8 eV, 5.5 at 3.8 eV, 4.0 at 5.1 eV and 4.9 at 8.3 eV.", "The mean index rises by 0.3812 from 656 to 486 nm, for an Abbe number of 4.5, which doesn't count, since the crystal absorbs at or near those wavelengths.", "Sunlight (AM1.5G) offers 17.0 mA/cm² above the band gap of 1.90 eV, of which a film 500 nm thick on a mirror, with no reflection at its front, absorbs 11.9 by direct transitions. With only the radiative loss of a perfect absorber with that gap, a film's efficiency would be 17.4%."]}, "run_times": {"this_property": ["HSE06 single point with band energies (15 atoms, 36 k-points, bands at 4 k-points): 47 s on 16 vCPUs (Intel Xeon).", "r²SCAN+rVV10 single point with independent-particle optics (15 atoms, 36 k-points, 155 bands, k·p interpolation between the k-points): 1.8 min on 4 vCPUs (Intel Xeon).", "r²SCAN+rVV10 single point with independent-particle optics (15 atoms, 36 k-points, 1 k-point for the optics, 30 empty bands): 57 s on 4 vCPUs (Intel Xeon).", "Together these used 23 vCPU-minutes."]}}